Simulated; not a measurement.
{"formula": "C16H18Br2N2NiO2S4", "space_group": "P-1", "property": "band gap", "method": {"name": "HSE06, without phonons or spin–orbit coupling", "program": "dft", "known_error": "In our tests on 44 magnetic insulators of 3d metals, HSE06 missed the measured gap, mostly an edge of absorption, by 0.7 eV on average, and was usually too wide."}, "notes": ["The least direct gap is taken within one spin.", "Excitations within a partly filled d shell can absorb light far below this gap.", "Coordinates of k are in the reciprocal axes of the conventional cell.", "The remaining notes are on the crystal's structure and ground state.", "r²SCAN+rVV10 can choose the wrong magnetic order, or give one to a crystal that really has none."], "caution": "The crystal's structure or ground state is in some doubt; see the notes after the results.", "values": {"band_gap_eV": 2.94, "gap_type": "indirect", "valence_top_at": "zone-boundary point k = (0, 0, 0.5)", "conduction_bottom_at": "zone-boundary point k = (0.5, 0, 0)", "least_direct_gap_eV": 3.06, "least_direct_gap_at": "Γ"}, "structure": {"cell": {"a": 6.658, "b": 9.028, "c": 9.625, "alpha": 75.61, "beta": 72.66, "gamma": 79.24}, "sites": [["N", "2i", 0.0592, 0.2286, 0.9191], ["H", "2i", 0.1846, 0.7188, 0.1832], ["H", "2i", 0.1455, 0.8378, 0.5369], ["H", "2i", 0.1832, 0.6478, 0.7543], ["H", "2i", 0.3031, 0.9862, 0.4318], ["H", "2i", 0.3043, 0.1975, 0.0171], ["H", "2i", 0.3979, 0.465, 0.912], ["H", "2i", 0.4096, 0.7642, 0.3071], ["H", "2i", 0.3811, 0.2178, 0.6239], ["H", "2i", 0.4488, 0.6376, 0.4722], ["Ni", "1a", 0, 0, 0], ["C", "2i", 0.0156, 0.5233, 0.2256], ["C", "2i", 0.0566, 0.6742, 0.165], ["C", "2i", 0.15, 0.5301, 0.7997], ["C", "2i", 0.2173, 0.2793, 0.9462], ["C", "2i", 0.2586, 0.9163, 0.7394], ["C", "2i", 0.2679, 0.4285, 0.8881], ["C", "2i", 0.3071, 0.868, 0.4958], ["C", "2i", 0.4556, 0.7559, 0.4086], ["O", "2i", 0.3869, 0.8634, 0.6226], ["S", "2i", 0.0004, 0.0182, 0.2465], ["S", "2i", 0.3639, 0.9107, 0.8809], ["Br", "2i", 0.1947, 0.3905, 0.3361]], "relaxed_in": "r²SCAN+rVV10", "starting_structure": "a measured one from the Crystallography Open Database"}, "ground_state": {"method": "r²SCAN+rVV10", "program": "dft", "energy_above_hull_meV_per_atom": 265, "band_gap_eV": 1.82, "magnetic_order": "ferromagnetic", "kind_of_order_is_decided_in_this_method": false}, "notes_on_the_results": {"notes": ["Both edges belong to the majority spin.", "The remaining notes are on the crystal's structure and ground state.", "Its volume ends 6% smaller than in the measured structure from which it began. The calculation leaves out thermal and zero-point expansion.", "The magnetic order is undecided, since the lowest states are too close to rank with confidence.", "The gap depends on the order: in r²SCAN+rVV10 and on the same k-points, another state, with opposed spins and no net moment, has a gap that is 0.06 eV wider."]}, "run_times": {"this_property": ["HSE06 single point with band energies (45 atoms, 18 k-points, bands at 6 k-points, spin-polarised): 51 s on 32 vCPUs (AMD EPYC)."]}}